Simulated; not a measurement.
{"material": "amorphous SiO₂/largely crystalline HfO₂ with an oxide layer of 50% Al and 50% La", "family": "dipole layers between amorphous silica and largely crystalline hafnia", "design": {"dopant": "Al", "codopant": "La", "share": 50}, "added_cations_1e14_per_cm2": {"Al": 3.63, "La": 3.63}, "method": "Learned potentials made this structure. NEP89 quenched the two films, and PET-MAD relaxed them, and then, with every mass set to 25 u, melted the middle of the stack at 5000 K, held it at 3200 K for 4.5 ps, cooled it to 1400 K in 9 ps and then to 100 K, and relaxed it. r²SCAN at 500 eV (PAW, Γ point, dipole correction) then relaxed it for up to 12 steps, towards 0.12 eV/Å. Atoms tagged 0 stayed where the potentials put them, and those tagged 2 moved as one body. The undoped stacks' and crystalline oxides' values were calculated beforehand in the DFT code, with the same PAW files. A threshold shift is the vacuum step of a blank, which is the same stack with a layer of HfO₂, less this stack's.", "check_against_measurements": "This method missed its check: for six elements, differences between mean shifts were 0.32 V off, where 0.25 was allowed and predicting no change gives 0.44. That supports a large change's direction, and not its size. The other quantities are unchecked. Measured with Al alone, in other stacks: +40 mV for each 10¹⁴/cm² (Suarez-Segovia et al., IEEE Electron Device Letters), and +0.12 V for 0.56 nm of its oxide (Zheng et al., IEEE Transactions on Electron Devices, 2022).", "limits": "There is no silicon channel, gate metal or fixed charge, and the layer was put at the interface by hand. The potentials have no explicit long-range electrostatics. PET-MAD's energies favour large dipoles more than r²SCAN's do, so it probably exaggerates differences between layers. The slab's free faces can set its gap. The melt's height is fixed by an assumed volume for each oxide, which the added thickness mostly repeats.", "note": "This is one small glass. Its step scatters from glass to glass by 0.6 to 1.2 V, depending on the layer, so only the mean of many is a prediction. A state's shares are as the DFT code divides it among the atoms, and another division would give other shares.", "zero_of_the_shifts": "The blank only adds HfO₂ to HfO₂, which should shift nothing, yet its vacuum step lies 0.26 ± 0.05 V from that of the stack with no layer, for an unknown cause. So the zero of these shifts is unsure by about that much, and those from the blank were mostly more negative than the measured ones.", "threshold_shift_of_all_cells_V": {"mean": -0.405, "standard_error": 0.08, "cells": 128, "mean_from_the_stack_with_no_layer": -0.14}, "r2SCAN": {"vacuum_step_hafnia_less_silica_eV": 0.256, "slab_gap_eV": 3.627, "highest_filled_state_shares": {"O": 0.95, "Si": 0.0, "Hf": 0.05, "La": 0.0, "Al": 0.0}, "lowest_empty_state_shares": {"O": 0.67, "Si": 0.28, "Hf": 0.01, "La": 0.04, "Al": 0.01}, "threshold_shift_V": -1.874, "largest_force_left_eV_per_angstrom": 0.113, "dopants": {"Al": {"effective_coordination_number": 4.67, "oxygen_bond_angstrom": 1.831, "share_of_its_oxygens_on_Si": 0.29, "share_of_its_oxygens_on_Hf": 0.71}, "La": {"effective_coordination_number": 5.39, "oxygen_bond_angstrom": 2.428, "share_of_its_oxygens_on_Si": 0.5, "share_of_its_oxygens_on_Hf": 0.6}}, "Si_O_Si_bridges": 40, "oxygens_on_one_Si": 15, "O_O_bonds": 0}, "structure_from_the_learned_potentials": {"cell_angstrom": [10.5, 10.5, 29.0], "elements": "O O O O Si O Si O O O O O Si O O Si Si Si O Si Si O O O Si O Si O O Si O O O Si O O O O O Si Si O O Si O O O O O Si Si O O O O O O Si Si O Si O O O Si Si O O Si O O Si O O Hf Hf O O O O O O O O O Hf Hf O Hf O Hf Hf Hf Hf O O Hf O Hf O O O O O O O O Hf Hf O Hf Hf Hf O O O Hf O O O O O O Hf O Hf O O O O O O Hf Hf O O O Hf O O O O Hf Hf La O Al O O Al O Al La O La O O O O Al La O O O", "tags": "10110000110111101011100100001110110111110001000101110100000011100101001011211212112221121211122221221211121222221122222121121111121221211112221211111111111111111111", "positions_angstrom": [[5.96, 7.555, 13.292], [8.443, 6.073, 7.789], [6.567, 10.32, 15.029], [4.832, 9.184, 11.49], [9.724, 2.888, 8.27], [2.887, 0.908, 7.974], [4.263, 3.494, 6.942], [10.034, 6.24, 5.779], [0.54, 9.347, 10.204], [2.558, 1.934, 12.873], [4.219, 4.968, 6.276], [9.875, 6.614, 10.138], [3.469, 1.792, 9.223], [6.731, 5.023, 12.546], [0.821, 6.825, 12.507], [7.697, 0.242, 5.8], [1.837, 2.847, 11.741], [8.454, 5.959, 6.156], [6.311, 0.831, 11.976], [6.202, 6.029, 13.822], [10.026, 1.94, 15.713], [3.634, 6.554, 8.137], [2.22, 6.694, 5.973], [9.388, 0.48, 11.698], [1.938, 1.7, 6.888], [7.77, 4.581, 5.565], [6.352, 8.117, 6.059], [4.83, 7.526, 5.915], [7.843, 4.995, 10.152], [5.622, 10.449, 10.823], [8.237, 2.977, 11.825], [3.028, 2.708, 6.186], [8.895, 8.778, 8.88], [9.037, 5.593, 9.205], [8.655, 2.882, 7.083], [9.276, 1.973, 9.546], [4.76, 5.205, 10.399], [4.781, 5.26, 13.932], [2.402, 2.298, 10.324], [9.42, 2.006, 11.158], [7.491, 9.409, 8.443], [9.236, 10.458, 5.356], [0.541, 7.594, 7.874], [10.37, 9.611, 11.732], [6.641, 9.567, 5.327], [3.904, 3.24, 8.535], [10.012, 4.357, 8.905], [6.678, 9.875, 9.753], [6.643, 8.289, 7.642], [3.676, 5.972, 9.607], [8.042, 4.618, 11.716], [3.358, 7.319, 12.816], [7.672, 0.173, 7.434], [9.316, 8.352, 11.986], [0.144, 10.117, 7.641], [0.609, 8.67, 5.472], [5.844, 3.1, 6.771], [0.024, 8.908, 8.722], [0.727, 7.261, 6.273], [7.322, 1.73, 5.248], [9.915, 6.857, 11.762], [2.393, 4.354, 12.051], [2.364, 6.439, 10.303], [1.306, 0.767, 5.716], [0.179, 10.134, 6.011], [4.59, 8.384, 12.901], [0.671, 2.4, 7.689], [9.16, 5.555, 12.383], [3.73, 6.478, 6.54], [7.495, 7.1, 5.513], [4.627, 0.992, 10.006], [7.357, 3.101, 6.154], [10.116, 5.232, 20.153], [0.669, 0.764, 15.563], [7.403, 7.095, 23.324], [2.197, 1.924, 14.868], [2.994, 3.689, 14.964], [8.55, 1.846, 23.752], [7.461, 5.542, 19.248], [8.877, 3.597, 21.939], [7.518, 1.971, 19.492], [10.443, 8.822, 20.128], [3.3, 5.342, 23.75], [0.903, 3.593, 21.746], [0.864, 8.845, 23.705], [1.086, 0.221, 19.711], [3.586, 1.749, 18.475], [8.552, 8.844, 23.752], [6.363, 3.667, 19.399], [6.151, 3.598, 21.74], [3.676, 5.756, 18.709], [4.794, 10.147, 15.939], [6.394, 7.154, 19.725], [7.403, 3.596, 23.326], [3.306, 8.849, 23.749], [6.11, 8.847, 23.694], [4.742, 8.848, 22.219], [5.006, 1.75, 20.023], [9.994, 8.846, 22.23], [3.305, 1.846, 23.748], [7.032, 5.786, 15.169], [3.622, 3.596, 21.931], [0.451, 5.043, 17.825], [0.503, 3.199, 15.205], [2.22, 1.972, 19.943], [3.626, 7.096, 21.939], [7.004, 3.81, 17.471], [4.742, 1.848, 22.219], [7.406, 0.094, 23.326], [0.861, 1.847, 23.707], [9.994, 1.847, 22.231], [2.156, 3.594, 23.329], [6.399, 0.103, 19.546], [10.17, 1.903, 19.938], [8.875, 7.099, 21.934], [6.105, 5.346, 23.696], [2.156, 7.096, 23.33], [6.152, 7.094, 21.738], [0.904, 7.098, 21.745], [7.933, 10.419, 18.188], [3.625, 0.098, 21.932], [5.079, 5.396, 20.148], [10.274, 10.476, 18.279], [2.16, 0.095, 23.331], [4.931, 8.968, 20.036], [0.616, 6.854, 19.486], [5.181, 0.163, 17.903], [4.57, 3.643, 18.345], [2.771, 10.281, 18.764], [0.858, 5.35, 23.698], [2.049, 3.008, 17.691], [8.548, 5.348, 23.749], [4.739, 5.345, 22.221], [7.163, 1.161, 13.81], [6.11, 1.848, 23.693], [9.631, 7.485, 18.127], [2.175, 5.163, 19.859], [0.968, 3.625, 19.448], [2.487, 7.504, 18.888], [8.878, 0.096, 21.94], [0.904, 0.095, 21.75], [6.153, 0.095, 21.739], [1.654, 4.749, 16.174], [9.99, 5.349, 22.225], [8.656, 5.4, 17.212], [3.401, 5.513, 16.779], [2.311, 6.149, 12.017], [8.847, 1.74, 14.629], [1.018, 6.389, 15.326], [9.114, 9.094, 18.748], [0.246, 2.763, 11.682], [3.772, 8.75, 18.472], [5.213, 4.045, 16.005], [0.941, 9.673, 12.894], [4.759, 3.566, 12.385], [9.462, 2.369, 17.166], [3.554, 8.796, 16.628], [7.624, 8.712, 19.79], [4.091, 9.408, 14.064], [8.982, 1.36, 18.536], [1.79, 8.332, 14.65], [3.697, 1.313, 16.086], [5.054, 7.261, 18.239], [5.889, 2.578, 14.163]]}, "structure_after_r2SCAN": {"cell_angstrom": [10.5, 10.5, 29.0], "elements": "O O O O Si O Si O O O O O Si O O Si Si Si O Si Si O O O Si O Si O O Si O O O Si O O O O O Si Si O O Si O O O O O Si Si O O O O O O Si Si O Si O O O Si Si O O Si O O Si O O Hf Hf O O O O O O O O O Hf Hf O Hf O Hf Hf Hf Hf O O Hf O Hf O O O O O O O O Hf Hf O Hf Hf Hf O O O Hf O O O O O O Hf O Hf O O O O O O Hf Hf O O O Hf O O O O Hf Hf La O Al O O Al O Al La O La O O O O Al La O O O", "tags": "10110000110111101011100100001110110111110001000101110100000011100101001011211212112221121211122221221211121222221122222121121111121221211112221211111111111111111111", "positions_angstrom": [[5.785, 7.541, 13.227], [8.443, 6.073, 7.789], [6.391, 10.259, 15.017], [4.716, 9.157, 11.402], [9.724, 2.888, 8.27], [2.887, 0.908, 7.974], [4.263, 3.494, 6.942], [10.034, 6.24, 5.779], [0.518, 9.351, 10.2], [2.413, 1.93, 12.759], [4.219, 4.968, 6.276], [9.813, 6.613, 10.13], [3.433, 1.81, 9.22], [6.58, 5.006, 12.478], [0.699, 6.816, 12.479], [7.697, 0.242, 5.8], [1.711, 2.876, 11.653], [8.454, 5.959, 6.156], [6.268, 0.754, 11.946], [5.988, 6.0, 13.732], [9.841, 1.882, 15.637], [3.634, 6.554, 8.137], [2.22, 6.694, 5.973], [9.311, 0.488, 11.624], [1.938, 1.7, 6.888], [7.77, 4.581, 5.565], [6.352, 8.117, 6.059], [4.83, 7.526, 5.915], [7.781, 4.982, 10.105], [5.552, 10.414, 10.79], [8.119, 2.986, 11.77], [3.028, 2.708, 6.186], [8.891, 8.784, 8.874], [9.005, 5.573, 9.206], [8.655, 2.882, 7.083], [9.198, 1.975, 9.503], [4.682, 5.213, 10.396], [4.566, 5.228, 13.77], [2.309, 2.326, 10.244], [9.304, 2.018, 11.121], [7.491, 9.409, 8.443], [9.236, 10.458, 5.356], [0.541, 7.594, 7.874], [10.291, 9.634, 11.702], [6.641, 9.567, 5.327], [3.904, 3.24, 8.535], [10.012, 4.357, 8.905], [6.617, 9.87, 9.712], [6.643, 8.289, 7.642], [3.636, 6.043, 9.63], [7.916, 4.625, 11.684], [3.202, 7.358, 12.792], [7.672, 0.173, 7.434], [9.224, 8.383, 11.934], [0.144, 10.117, 7.641], [0.609, 8.67, 5.472], [5.844, 3.1, 6.771], [0.024, 8.908, 8.722], [0.727, 7.261, 6.273], [7.322, 1.73, 5.248], [9.798, 6.874, 11.751], [2.263, 4.381, 11.931], [2.336, 6.562, 10.301], [1.306, 0.767, 5.716], [0.179, 10.134, 6.011], [4.432, 8.407, 12.842], [0.671, 2.4, 7.689], [8.991, 5.603, 12.366], [3.73, 6.478, 6.54], [7.495, 7.1, 5.513], [4.575, 1.023, 10.033], [7.357, 3.101, 6.154], [9.8, 5.106, 19.975], [0.488, 0.718, 15.492], [7.087, 6.976, 23.169], [1.995, 1.883, 14.751], [2.746, 3.658, 14.806], [8.235, 1.727, 23.597], [7.143, 5.439, 19.117], [8.561, 3.478, 21.784], [7.229, 1.872, 19.366], [10.133, 8.714, 19.967], [2.985, 5.223, 23.594], [0.587, 3.474, 21.591], [0.548, 8.726, 23.55], [0.788, 0.108, 19.557], [3.286, 1.668, 18.344], [8.236, 8.725, 23.597], [6.062, 3.563, 19.273], [5.836, 3.479, 21.584], [3.368, 5.648, 18.592], [4.587, 10.125, 15.865], [6.088, 7.058, 19.583], [7.087, 3.476, 23.17], [2.991, 8.73, 23.593], [5.795, 8.728, 23.538], [4.427, 8.729, 22.064], [4.708, 1.658, 19.884], [9.679, 8.727, 22.075], [2.99, 1.727, 23.593], [6.774, 5.743, 15.099], [3.306, 3.476, 21.776], [0.182, 4.997, 17.666], [0.271, 3.145, 15.083], [1.908, 1.87, 19.778], [3.311, 6.977, 21.784], [6.727, 3.684, 17.345], [4.426, 1.728, 22.064], [7.09, -0.025, 23.17], [0.546, 1.728, 23.552], [9.678, 1.728, 22.076], [1.84, 3.475, 23.174], [6.116, 0.015, 19.432], [9.871, 1.782, 19.789], [8.559, 6.98, 21.779], [5.79, 5.227, 23.541], [1.84, 6.976, 23.175], [5.837, 6.975, 21.582], [0.589, 6.979, 21.59], [7.642, 10.33, 18.054], [3.31, -0.021, 21.777], [4.773, 5.294, 20.001], [9.988, 10.365, 18.113], [1.845, -0.024, 23.176], [4.617, 8.86, 19.879], [0.309, 6.742, 19.34], [4.918, 0.111, 17.796], [4.284, 3.552, 18.208], [2.478, 10.177, 18.606], [0.542, 5.231, 23.542], [1.772, 2.944, 17.53], [8.233, 5.229, 23.594], [4.424, 5.226, 22.066], [6.975, 1.094, 13.808], [5.794, 1.729, 23.537], [9.298, 7.38, 17.991], [1.859, 5.063, 19.724], [0.656, 3.524, 19.299], [2.17, 7.404, 18.729], [8.563, -0.024, 21.784], [0.589, -0.024, 21.595], [5.838, -0.024, 21.584], [1.394, 4.712, 16.035], [9.674, 5.23, 22.07], [8.367, 5.301, 17.104], [3.132, 5.442, 16.652], [2.2, 6.169, 12.0], [8.685, 1.66, 14.531], [0.802, 6.379, 15.217], [8.81, 8.994, 18.61], [0.123, 2.814, 11.596], [3.471, 8.637, 18.342], [4.935, 3.992, 15.903], [0.831, 9.733, 12.88], [4.616, 3.494, 12.298], [9.23, 2.31, 17.071], [3.319, 8.755, 16.486], [7.314, 8.617, 19.651], [3.946, 9.478, 13.953], [8.694, 1.262, 18.406], [1.596, 8.354, 14.666], [3.489, 1.294, 15.969], [4.738, 7.157, 18.098], [5.696, 2.523, 14.087]]}, "run_times": ["melt and quench of 2 cells with the learned potential PET-MAD, 64 runs (164 atoms): 2,289 to 4,539 s each on 4 vCPUs (AMD EPYC, Intel Xeon).", "r²SCAN relaxation, 128 runs (164 atoms): 127 to 995 s each on 16 vCPUs (AMD EPYC, Intel Xeon).", "HSE06 single point, 4 runs (164 atoms): 463 to 758 s each on 16 vCPUs (AMD EPYC)."]}